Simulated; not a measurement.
{"formula": "Nb2Ga", "space_group": "P4_2/mnm", "property": "orbital make-up of the electronic states", "method": {"name": "r²SCAN, with Löwdin's projections of the states", "program": "our DFT code", "known_error": "In our tests on 61 crystals, our DFT code and VASP agreed within 0.05 eV on a centre and 1 point on a share nine times in ten, but another choice of orbitals often changes a share by 10 to 60% of itself, and typically moves a centre by 0.1 eV, or by 0.3 for an early metal's d and 0.7 for a metal's p."}, "notes": ["Our DFT code projects the states on free atoms' orbitals, made orthogonal by Löwdin's method, and our own script averages over energy, so counts and shares are approximate.", "A shell's centre is the mean energy of the middle 80% of its filled states, over all its element's atoms, and its marks are the means around their 10% and 90% points. Its count includes its share of the bonds, so a formally empty shell has one too.", "Energies are from the Fermi level, and states are counted down to −17 eV. A shell may have gaps between its marks, so its centre is a mean and needn't be a level. Weight in a distant band can pull a mark far out, and the centre too.", "Densities of states are of both spins, and are converged to about 5%, except beside narrow peaks and in dips. Those at the Fermi level are averaged over about 0.1 eV, so beside a steep edge they take in its tail.", "The rest of the states lies in shells that aren't named, such as most elements' outer s, or in no orbital, as between the atoms. Most metals' empty p shells aren't projected on, so their neighbours' counts and shares take in part of that weight."], "structure": {"cell": {"a": 9.896, "c": 5.147}, "sites": [["Nb", "4f", 0.3966, 0.3966, 0], ["Nb", "8i", 0.1285, 0.4643, 0], ["Nb", "8j", 0.1813, 0.1813, 0.252], ["Ga", "2a", 0, 0, 0], ["Ga", "8i", 0.0676, 0.7373, 0]], "relaxed_in": "r²SCAN", "starting_structure": "a calculated one from the Alexandria database"}, "values": {"filled_shells": {"Nb 4d": {"electrons_per_atom": 4.2, "centre_eV": -1.98, "lower_mark_eV": -4.4, "upper_mark_eV": -0.5}, "Ga 4s": {"electrons_per_atom": 1.0, "centre_eV": -7.15, "lower_mark_eV": -9.4, "upper_mark_eV": -3.4}, "Ga 4p": {"electrons_per_atom": 2.3, "centre_eV": -3.11, "lower_mark_eV": -6.6, "upper_mark_eV": -1.1}}, "states_at_the_fermi_level_per_eV_per_atom": 0.6, "mean_states_per_eV_per_atom_in_ranges_from_the_fermi_level": {"−1.5 to 0 eV": 0.84, "−0.3 to 0 eV": 0.62, "0 to 0.3 eV": 0.49, "0 to 1.5 eV": 0.57}, "shares_at_the_fermi_level_percent": {"Nb 4d": 84, "Ga 4p": 7, "Ga 4s": 1, "the rest": 7}, "states_at_the_fermi_level_per_eV_per_atom_of_its_element": {"Nb 4d": 0.76, "Ga 4s": 0.025, "Ga 4p": 0.13}}, "ground_state": {"method": "r²SCAN", "program": "our DFT code", "energy_above_hull_meV_per_atom": 13, "magnetic_order": "none"}, "notes_on_the_results": {"notes": ["Within 1.5 eV of the Fermi level the density of states, per eV and atom and averaged over about 0.1 eV, is highest (1.10) at −0.55 eV. Within 1.5 eV of the Fermi level it is lowest (0.45) at +0.20 eV."]}, "run_times": {"this_property": ["Our DFT code, r²SCAN single point with density of states (30 atoms, 112 k-points, 637-point k-mesh for the density of states): 2.1 min on 16 vCPUs (Intel Xeon)."]}}